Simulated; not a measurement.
{"formula": "HfSeS", "space_group": "P2_1/m", "property": "phonon spectrum", "method": {"name": "harmonic phonons by finite displacements in r²SCAN+rVV10", "program": "The DFT code for the forces and phonopy 4.13 for the interpolation, with our own scripts for the force constants and sums", "known_error": "In our tests of r²SCAN on insulators without moments, the highest optical frequency at Γ, without any longitudinal shift, was typically 1.3% from the measured one (91 crystals) and the entropy at 298 K 1.2% (62), with nine in ten within about 6 and 4%, but one soft polar mode was 30% too low."}, "notes": ["The force constants are from frozen waves at 8 distinct wavevectors, on a superlattice that is at least 7 Å across.", "The LO–TO splitting is from Born charges and ε∞ found by perturbation theory with r²SCAN.", "The optical frequencies at Γ are without the shift of the longitudinal modes.", "The sums over the modes are given whether or not the crystal survives to each temperature, and leave out anharmonicity and thermal expansion.", "An instability between the calculated wavevectors could be missed, as could a weak one to a uniform strain.", "The Debye temperature is that of a Debye spectrum with the same mean frequency, and can lie far from the usual one, which rests on the sound waves.", "The dispersion's lines are in the reciprocal axes of the conventional cell, and run from Γ up to the wave that doubles the primitive cell. A point with * is interpolated, which is least sure for the lowest branches, and can make a real mode imaginary. At ζ = 0 the longitudinal modes have their shift for that direction. On a superlattice under 10 Å across, a low mode with * can be off by half or more, as one was in our test of HfVGe.", "Wavevectors q are in the reciprocal axes of the conventional cell.", "The values leave out spin–orbit coupling.", "The remaining notes are on the crystal's structure and ground state.", "With spin–orbit coupling a gap in r²SCAN+rVV10 is usually too narrow, so it needn't be nearer the real one than the gap without."], "caution": "Some of these results are doubtful; see the notes after them.", "values": {"has_imaginary_modes": false, "highest_frequency_cm-1": 320, "optical_frequencies_at_gamma_cm-1": [59, 79, 115, 122, 133, 135, 166, 201, 217, 222, 252, 262, 273, 299, 313], "highest_longitudinal_frequency_at_gamma_cm-1": 319, "frequencies_at_zone_boundary_cm-1": {"q = (0, 0, 1/2)": [21, 21, 41, 57, 79, 118, 125, 130, 132, 166, 204, 212, 224, 251, 260, 275, 310, 311], "q = (1/2, 0, 0)": [39, 44, 57, 62, 102, 102, 124, 132, 168, 198, 210, 214, 224, 251, 259, 288, 313, 319], "q = (1/2, 0, 1/2)": [40, 50, 57, 64, 97, 101, 127, 130, 169, 200, 204, 214, 226, 251, 258, 290, 309, 310], "q = (0, 1/2, 1/2)": [57, 57, 100, 100, 129, 129, 161, 161, 174, 174, 196, 196, 252, 252, 282, 282, 310, 310], "q = (0, 1/2, 0)": [57, 57, 98, 98, 131, 131, 160, 160, 176, 176, 195, 195, 252, 252, 285, 285, 310, 310], "q = (1/2, 1/2, 1/2)": [57, 57, 78, 78, 131, 131, 144, 144, 171, 171, 199, 199, 251, 251, 277, 277, 309, 309], "q = (1/2, 1/2, 0)": [60, 60, 78, 78, 134, 134, 145, 145, 168, 168, 199, 199, 250, 250, 281, 281, 309, 309]}, "dispersion_cm-1": {"(ζ, 0, 0)": {"ζ = 0": [0, 0, 0, 59, 79, 115, 133, 135, 166, 199, 210, 217, 222, 252, 262, 295, 313, 318], "ζ = 1/8*": [10, 18, 29, 59, 78, 116, 133, 133, 166, 198, 210, 216, 222, 252, 261, 294, 313, 318], "ζ = 1/4*": [21, 34, 56, 57, 74, 119, 128, 133, 167, 198, 211, 215, 223, 252, 260, 291, 313, 319], "ζ = 3/8*": [31, 48, 50, 68, 82, 118, 122, 133, 168, 198, 210, 214, 224, 252, 259, 289, 313, 319], "ζ = 1/2": [39, 44, 57, 62, 102, 102, 124, 132, 168, 198, 210, 214, 224, 251, 259, 288, 313, 319]}, "(0, ζ, 0)": {"ζ = 0": [0, 0, 0, 59, 79, 122, 133, 135, 166, 169, 201, 217, 252, 262, 273, 292, 299, 313], "ζ = 1/8*": [28, 31, 56, 63, 89, 127, 133, 142, 164, 171, 200, 213, 254, 260, 275, 293, 297, 312], "ζ = 1/4*": [48, 55, 58, 108, 109, 128, 140, 160, 162, 172, 197, 204, 252, 256, 280, 293, 297, 310], "ζ = 3/8*": [55, 56, 79, 115, 123, 131, 153, 161, 174, 174, 195, 198, 250, 254, 282, 290, 304, 310], "ζ = 1/2": [57, 57, 98, 98, 131, 131, 160, 160, 176, 176, 195, 195, 252, 252, 285, 285, 310, 310]}, "(0, 0, ζ)": {"ζ = 0": [0, 0, 0, 59, 79, 115, 122, 133, 135, 166, 204, 217, 222, 252, 262, 274, 309, 313], "ζ = 1/8*": [8, 8, 15, 59, 79, 115, 123, 132, 134, 166, 204, 216, 222, 252, 261, 274, 309, 313], "ζ = 1/4*": [15, 15, 28, 58, 79, 116, 124, 131, 133, 166, 204, 214, 223, 252, 261, 274, 309, 312], "ζ = 3/8*": [20, 20, 37, 57, 79, 117, 125, 130, 132, 166, 204, 213, 224, 252, 260, 275, 309, 312], "ζ = 1/2": [21, 21, 41, 57, 79, 118, 125, 130, 132, 166, 204, 212, 224, 251, 260, 275, 310, 311]}}, "density_of_states": {"bin_width_cm-1": 20, "percent_of_modes": [0, 2, 12, 5, 4, 3, 10, 8, 10, 6, 6, 1, 10, 6, 6, 10]}, "mean_frequency_cm-1": 177, "mean_frequency_by_element_cm-1": {"Hf": 110, "Se": 158, "S": 263}, "debye_temperature_of_the_mean_frequency_K": 340, "widest_gap_cm-1": 0, "zero_point_energy_meV_per_atom": 33.0, "vibrational_free_energy_meV_per_atom": {"50 K": 32, "100 K": 28, "200 K": 9, "298 K": -21, "600 K": -155, "1000 K": -392}, "vibrational_entropy_J_per_K_mol_atoms": {"50 K": 4.2, "100 K": 11.8, "200 K": 24.6, "298 K": 33.6, "600 K": 50.3, "1000 K": 62.9}, "isochoric_heat_capacity_J_per_K_mol_atoms": {"50 K": 7.2, "100 K": 15.0, "200 K": 21.4, "298 K": 23.2, "600 K": 24.5, "1000 K": 24.8}, "isochoric_specific_heat_at_298_K_J_per_g_K": 0.24, "mean_on_site_force_constant_N_per_m": {"Hf": 174, "Se": 127, "S": 136}, "rms_displacement_along_one_axis_at_298_K_Å": {"Hf": 0.092, "Se": 0.087, "S": 0.088}, "rms_displacement_along_one_axis_at_0_K_Å": {"Hf": 0.034, "Se": 0.04, "S": 0.048}, "rms_displacement_by_axis_at_298_K_Å": {"Hf": {"a": 0.08, "b": 0.077, "c": 0.114}, "Se": {"a": 0.088, "b": 0.083, "c": 0.091}, "S": {"a": 0.087, "b": 0.081, "c": 0.095}}}, "structure": {"cell": {"a": 6.388, "b": 3.691, "c": 6.099, "beta": 90.73}, "sites": [["Hf", "2e", 0.2452, 0.25, 0.0035], ["Se", "2e", 0.5867, 0.25, 0.2583], ["S", "2e", 0.9137, 0.25, 0.7671]], "relaxed_in": "r²SCAN+rVV10", "starting_structure": "a calculated one from the Alexandria database"}, "ground_state": {"method": "r²SCAN+rVV10", "program": "dft", "energy_above_hull_meV_per_atom": 2, "magnetic_order": "none"}, "notes_on_the_results": {"notes": ["The zone's boundary is listed only where a wave doubles the cell. The softest mode there has 65% of its kinetic energy on Hf, 25% on Se and 10% on S, and moves the atoms mostly along a.", "The spectrum has no gap wider than 6 cm⁻¹.", "The displacements are rough, since they rest on long waves that slide layers, chains or molecules past one another.", "The remaining notes are on the crystal's structure and ground state.", "At its size, the gap in r²SCAN+rVV10 is typically 20 to 40% too narrow, by our tests, and can be under half the real one."]}, "run_times": {"this_property": ["r²SCAN+rVV10 single point, 13 runs (6 atoms, 192 k-points): 14 to 31 s each on 4 vCPUs (AMD EPYC), summing to 5.2 min.", "r²SCAN+rVV10 single point, 38 runs (12 atoms, 96 k-points): 11 to 21 s each on 16 vCPUs (AMD EPYC), summing to 9.6 min.", "r²SCAN DFPT permittivity and Born charges with their ground state (6 atoms, 168 k-points, further k-points of its own for the field's response): 29 s on 16 vCPUs (AMD EPYC).", "phonopy, phonon spectrum and thermal properties from given force constants (6 atoms): 2 s on 4 vCPUs (AMD EPYC).", "phonopy, phonon density of states from given force constants (6 atoms): 2 s on 4 vCPUs (AMD EPYC).", "phonopy, phonon dispersion from given force constants (6 atoms): 2 s on 4 vCPUs (AMD EPYC).", "Together these used 3.0 vCPU-hours."]}}